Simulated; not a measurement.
{"conductor": "CuAl2 (θ phase)", "boundary": "(101)[010] symmetric tilt boundary", "disorientation_deg": 77, "guest": "Si in place of Cu", "series": ["The resistance that guests add to the (101)[010] symmetric tilt boundary of CuAl2 (θ phase)", "The resistance that Si adds to conductors' grain boundaries"], "method": "Landauer transmission at zero bias between two semi-infinite perfect crystals, from plane-wave PAW DFT in our DFT code, in r²SCAN, PBEsol and LAK (the meta-GGA of Lebeda, Aschebrock and Kümmel), all on one structure. The junction's potential comes from a slab of 81 atoms, with about 15 Å or more of each crystal, k-points that span 38 Å or more, a Gaussian smearing of 0.1 eV and no search for lower electronic states. Each crystal's potential comes from a bulk run of its own. The plane waves fade out smoothly around 450 eV in r²SCAN, 360 eV in PBEsol and 570 eV in LAK. The conductance per area, G, is averaged over the electrons' energies at 300 K, with the atoms at rest, and is summed over 2,179 inequivalent k-points in r²SCAN, which the program refined. With G₁ and G₂ the perfect crystals' ballistic conductances, the specific resistance is 1/G − (1/G₁ + 1/G₂)/2, a formula that takes the arriving electrons' directions to be randomised. 1 fΩ m² is 10⁻¹⁵ Ω m². Those sizes and methods are of the cell with 4.34 guests per nm². The clean boundary has the same cutoffs, in its own repeat.", "structure_found_by": "The clean boundary is flat, ordered and at 0 K. 2,770 trials on interatomic potentials, ranked by the learned potential PET-MAD, proposed its forms, at the crystal's own composition. r²SCAN relaxed the best in a periodic bicrystal, whose boundaries are about 13 Å apart, and this is the lowest that ended soundly, or the simplest that ties with it. It was then set between two perfect crystals at r²SCAN's lattice, which were held at the offset of that bicrystal's grains, and r²SCAN relaxed the 21 Å between them again, in a slab with about 7 Å or more of each. At 1.08 guests per nm², a learned potential proposed the guest's sites, r²SCAN relaxed 2 of them, and the lowest sound one was taken. Each denser cell starts from that site in a smaller repeat, with no new search, so it needn't be the lowest form at its coverage, and whether it would form wasn't calculated. Every cell was relaxed as a bicrystal with guests at one of its two boundaries, whose grains could part and slide, and then between perfect crystals as the clean one was. The guests are an ordered array, and not a random one. The dilute guest had no moment over 0.1 μB, so no cell has spin.", "tests": "On 15 ordered grain boundaries in 11 conductors, 25 Å of each crystal in the slab changed the resistance by at most 0.5%. Relaxing a region about 10 Å thicker around each of those boundaries changed its resistance by at most 2%. As a second code, SIESTA with TBtrans repeated 200 of our smaller ordered boundaries in PBEsol, on the same structures and by the same formula. Of those, 95 had a guest, and 183 were drawn at random. It gave no result on 2 more. Our DFT code's whole resistance differed from SIESTA's by a median 1.3%, and by at most 20%. In seven null tests, in which the guest was the host's own atom in a shaken supercell, the resistance came within 1.5% of the clean boundary's, and our margin for a real change is twice that. Without the refined run, what the guests add in the main method moved by a median 0.2% of the clean boundary's resistance, and by at most 3%, in 51 cells of 19 cases. A null test at copper's coherent twin was then 3.6% off, so without that run the margin is 7% at a boundary that reflects under a tenth.", "lab_check": "We found no usable measurement of what a known amount of an impurity adds to a boundary's resistance. On elemental metals' clean boundaries this method missed its lab check, as in earlier studies, since real polycrystals resisted up to several times as much.", "the_dilute_site": {"about": "In r²SCAN, PBEsol and RPBE, on r²SCAN's structures, scaled to each method's lattice, at a fixed length and at 0 K. A negative energy favours the boundary over the guest's lowest such site in the bulk. In 20 tests, twice the area moved such an energy by about 0.04 eV on average (3 to 6% of the mean size), and by 0.2 eV at most. The lab check above isn't of these energies.", "sort": "in place of Cu", "distance_from_the_boundary's_plane_A": 0.0, "segregation_energy_eV": {"r²SCAN": 0.08, "PBEsol": 0.1, "RPBE": 0.09}}, "by_coverage": [{"guests_per_nm2": 1.08, "guests'_spacing_along_their_rows_and_between_those_A": [9.8, 9.5], "doubts": ["Some of these results are doubtful; see the notes after them."], "results": {"r²SCAN": {"specific_resistance_fOhm_m2": 0.741, "conductance_per_fOhm_m2": 0.5665, "perfect_crystal's_ballistic_conductance_per_fOhm_m2": 0.976, "percent_of_channels_reflected": 42.0, "program's_estimate_of_the_k_sum's_error_in_the_conductance_percent": 0.7}, "PBEsol": {"specific_resistance_fOhm_m2": 0.704, "conductance_per_fOhm_m2": 0.5909, "perfect_crystal's_ballistic_conductance_per_fOhm_m2": 1.01, "percent_of_channels_reflected": 41.6, "program's_estimate_of_the_k_sum's_error_in_the_conductance_percent": 0.7}, "LAK": {"specific_resistance_fOhm_m2": 0.756, "conductance_per_fOhm_m2": 0.555, "perfect_crystal's_ballistic_conductance_per_fOhm_m2": 0.957, "percent_of_channels_reflected": 42.0, "program's_estimate_of_the_k_sum's_error_in_the_conductance_percent": 0.7}}, "clean_boundary's_specific_resistance_fOhm_m2": {"r²SCAN": 0.669, "PBEsol": 0.637, "LAK": 0.677}, "added_resistance_fOhm_m2": {"r²SCAN": 0.072, "PBEsol": 0.066, "LAK": 0.08}, "added_as_percent_of_the_clean": {"r²SCAN": 11, "PBEsol": 10, "LAK": 12}, "agreement": "All 3 methods with a value have it raise the resistance, by 10% to 12%.", "in_r²SCAN": {"guest's_neighbours_within_1.25_times_its_shortest_bonds_A": {"Cu": [2.41, 2.41], "Al": [2.53, 2.55, 2.66, 2.7, 2.7, 2.79, 2.81, 2.81]}, "widening_over_the_clean_boundary_A": 0.03, "grains'_slide_from_the_start_A": 0.0, "largest_change_in_a_distance_under_3.5_A_from_the_start_A": 0.02, "guest's_Bader_charge_e": "left out, as the program doubted its basins"}, "notes_on_the_results": {"doubts": ["In r²SCAN and PBEsol and LAK this cell or the clean one lacks the second, refined self-consistent run, so their difference is less sure."]}}, {"guests_per_nm2": 4.34, "guests'_spacing_along_their_rows_and_between_those_A": [4.9, 4.7], "doubts": ["Some of these results are doubtful; see the notes after them."], "results": {"r²SCAN": {"specific_resistance_fOhm_m2": 0.871, "conductance_per_fOhm_m2": 0.5275, "perfect_crystal's_ballistic_conductance_per_fOhm_m2": 0.976, "percent_of_channels_reflected": 46.0, "program's_estimate_of_the_k_sum's_error_in_the_conductance_percent": 0.6}, "PBEsol": {"specific_resistance_fOhm_m2": 0.818, "conductance_per_fOhm_m2": 0.5534, "perfect_crystal's_ballistic_conductance_per_fOhm_m2": 1.01, "percent_of_channels_reflected": 45.3, "program's_estimate_of_the_k_sum's_error_in_the_conductance_percent": 0.6}, "LAK": {"specific_resistance_fOhm_m2": 0.909, "conductance_per_fOhm_m2": 0.5116, "perfect_crystal's_ballistic_conductance_per_fOhm_m2": 0.957, "percent_of_channels_reflected": 46.5, "program's_estimate_of_the_k_sum's_error_in_the_conductance_percent": 0.6}}, "clean_boundary's_specific_resistance_fOhm_m2": {"r²SCAN": 0.669, "PBEsol": 0.637, "LAK": 0.677}, "added_resistance_fOhm_m2": {"r²SCAN": 0.203, "PBEsol": 0.181, "LAK": 0.232}, "added_as_percent_of_the_clean": {"r²SCAN": 30, "PBEsol": 28, "LAK": 34}, "agreement": "All 3 methods with a value have it raise the resistance, by 28% to 34%.", "in_r²SCAN": {"guest's_neighbours_within_1.25_times_its_shortest_bonds_A": {"Cu": [2.42, 2.42], "Al": [2.47, 2.55, 2.58, 2.73, 2.73, 2.74, 2.89, 2.89]}, "widening_over_the_clean_boundary_A": 0.23, "grains'_slide_from_the_start_A": 0.01, "largest_change_in_a_distance_under_3.5_A_from_the_start_A": 0.16, "guest's_Bader_charge_e": -1.84}, "notes_on_the_results": {"doubts": ["In r²SCAN and PBEsol and LAK this cell or the clean one lacks the second, refined self-consistent run, so their difference is less sure."]}}], "the_boundary": {"about": "In r²SCAN, for the clean boundary in the periodic bicrystal. A bond joins unlike atoms within 3.2 Å. An atom is disturbed if its neighbours lie, as a root mean square, over a tenth of the shortest bond from their places in either grain. So small an energy is sensitive to the k-points. ", "lattice_constants_A": [6.001, 6.001, 4.8], "energy_J_m2": 0.232, "excess_volume_A3_per_A2": 0.16, "repeat's_area_A2": 23.1, "the_boundary's_plane_is": "a mirror", "disturbed_atoms_per_nm2": 13.0, "net_bonds_missing_per_nm2": 0.0, "shortest_distances_A": {"bicrystal": {"Al–Al": 2.66, "Al–Cu": 2.4, "Cu–Cu": 2.41}, "bulk": {"Al–Al": 2.7, "Al–Cu": 2.56, "Cu–Cu": 2.4}}}, "structure_at_4.34_guests_per_nm2": {"guest's_place_among_the_atoms_between_counted_from_0": 15, "repeat_in_the_plane_A": [[3.0007, 3.8423, 0.0], [-3.0007, 3.8423, 0.0]], "lower_crystal": {"fills_the_heights_below_A": 2.918, "vectors_A": [[3.0007, 3.8423, 0.0], [-3.0007, 3.8423, 0.0], [0.0, 2.9978, 3.7484]], "atoms_A": [["Cu", -5.991, 4.591, 7.603], ["Cu", -5.991, 6.09, 9.477], ["Al", -2.035, 3.095, 7.263], ["Al", -6.946, 3.743, 9.817], ["Al", -5.035, 2.245, 7.943], ["Al", -3.946, 4.594, 9.137]]}, "atoms_between_A": [["Al", 0.97, 3.933, 3.506], ["Cu", 0.011, 1.592, 3.848], ["Al", -2.032, 3.092, 4.196], ["Al", -0.944, 5.433, 5.383], ["Cu", 0.019, 3.087, 5.725], ["Al", 2.065, 4.581, 6.056], ["Al", -2.027, 3.097, 7.238], ["Cu", 0.025, 4.597, 7.59], ["Al", 0.983, 2.245, 7.92], ["Al", 2.062, 4.611, 9.13], ["Cu", 0.022, 6.119, 9.481], ["Al", -1.001, 3.776, 9.781], ["Al", 0.917, 2.28, 10.848], ["Cu", 0.002, 7.646, 11.454], ["Al", 0.746, 5.063, 11.643], ["Si", -0.155, 1.405, 13.385], ["Al", -0.915, 6.465, 13.388], ["Al", -1.108, 3.682, 13.404], ["Al", 0.75, 5.075, 15.136], ["Cu", 2.997, 3.807, 15.323], ["Al", 0.912, 2.284, 15.926], ["Al", -1.006, 3.78, 16.994], ["Cu", 0.016, 6.122, 17.297], ["Al", 2.056, 4.614, 17.648], ["Al", 0.978, 2.248, 18.857], ["Cu", 0.019, 4.6, 19.187], ["Al", -2.032, 3.099, 19.538], ["Al", 2.06, 4.583, 20.721], ["Cu", 0.014, 3.09, 21.052], ["Al", -0.948, 5.436, 21.394], ["Al", -2.037, 3.094, 22.581], ["Cu", 0.006, 1.595, 22.929], ["Al", 0.966, 3.936, 23.272]], "upper_crystal": {"fills_the_heights_above_A": 23.86, "vectors_A": [[-3.0007, -3.8423, 0.0], [3.0007, -3.8423, 0.0], [0.0, -2.9978, 3.7484]], "atoms_A": [["Cu", -2.994, 2.251, 17.3], ["Cu", -2.994, 0.752, 19.174], ["Al", -6.951, 3.747, 16.96], ["Al", -2.039, 3.099, 19.515], ["Al", -3.95, 4.598, 17.64], ["Al", -5.039, 2.248, 18.834]]}}, "notes_on_the_results": {"doubts": ["In r²SCAN the guest hardly binds to this boundary, if at all, so it wouldn't gather there. Its site lies 0.0 Å from the plane."]}, "run_times": ["r²SCAN relaxation between two leads, in our DFT code (57 atoms): 10 s on one H200.", "r²SCAN relaxation of a bicrystal and its third vector, in our DFT code (168 atoms): 55 s on 32 vCPUs (AMD EPYC).", "r²SCAN relaxation of a bicrystal and its third vector, in our DFT code (168 atoms): 11 s on one H200.", "r²SCAN relaxation between two leads, in our DFT code, 2 runs (57 to 228 atoms): 39 to 170 s each on 32 vCPUs (AMD EPYC).", "r²SCAN transmission in our DFT code (324 atoms): 368 s on one H100.", "PBEsol transmission in our DFT code (324 atoms): 293 s on one H100.", "LAK transmission in our DFT code (324 atoms): 501 s on one H100.", "r²SCAN transmission in our DFT code, 2 runs (81 atoms): 698 to 820 s each on 32 vCPUs (AMD EPYC, Intel Xeon).", "PBEsol transmission in our DFT code, 2 runs (81 atoms): 1,413 to 2,052 s each on 32 vCPUs (Intel Xeon).", "LAK transmission in our DFT code, 2 runs (81 atoms): 1,171 to 1,276 s each on 32 vCPUs (AMD EPYC).", "r²SCAN relaxation of a bicrystal and its third vector, in our DFT code, 2 runs (42 atoms): 17 to 28 s each on 16 vCPUs (AMD EPYC)."]}